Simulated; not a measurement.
{"formula": "Ca2Pd6Sb", "space_group": "C2/m", "property": "Mössbauer parameters", "of": {"nucleus": "121Sb"}, "method": {"name": "r²SCAN", "program": "dft", "known_error": "In our tests its isomer shifts missed 16 measured ones by 0.5 mm/s on average, and its quadrupole couplings missed 83 measured ones of various elements, three of them Sb's, by 10% in the median."}, "notes": ["The parameters are for atoms at rest. Velocities are for the γ ray of 37.13 keV. The coupling is eQVzz, for the ground level's tabulated quadrupole moment Q of −543 mb (Stone, IAEA, INDC(NDS)-0833, 2021).", "The isomer shift is against InSb, from the density at the nucleus by a straight line that is fitted to the measured shifts of 16 sites. In our tests that line put InSb itself at +0.47 mm/s, and not at zero. How well it ranks similar crystals hasn't been tested.", "Spin–orbit coupling is left out, which can move the gradients at and beside Sb. In our tests it moved some heavy elements' by next to nothing, and Bi's in Bi₂Se₃ by over half."], "structure": {"cell": {"a": 9.91, "b": 5.695, "c": 6.275, "beta": 104.43}, "sites": [["Ca", "4i", 0.3586, 0, 0.1642], ["Pd", "4i", 0.1202, 0, 0.6817], ["Pd", "8j", 0.1391, 0.2614, 0.3203], ["Sb", "2a", 0, 0, 0]], "relaxed_in": "r²SCAN", "starting_structure": "a calculated one from the Alexandria database"}, "values": {"sites": {"Sb": {"isomer_shift_mm_per_s": 2.1, "quadrupole_coupling_mm_per_s": 5.43, "Vzz_1e21_V_per_m2": -12.4, "asymmetry": 0.43, "Vzz_axis": "along c"}}}, "ground_state": {"method": "r²SCAN", "program": "dft", "energy_above_hull_meV_per_atom": 31, "magnetic_order": "none"}, "notes_on_the_results": {"notes": ["By Löwdin's projections, Sb's valence shell holds 1.49 s and 3.38 p electrons, of which the p orbital along the axis of Vzz holds 1.17 electrons, and the two across it 1.10 each on average. These counts move charge from anions to cations, so they compare only between sites with like neighbours, and to about 0.03 electron. In our tests an imbalance of under 0.2 electron followed the gradient poorly. In a few test crystals an s electron was worth about −19 mm/s of shift, and a p electron +1."]}, "run_times": {"this_property": ["r²SCAN single point with electric field gradients, 2 runs (9 atoms): 22 s (1,089 k-points) and 39 s (2,475 k-points) on 16 vCPUs (AMD EPYC).", "r²SCAN single point (9 atoms, 540 k-points): 18 s on 16 vCPUs (AMD EPYC).", "Together these used 21 vCPU-minutes."]}}